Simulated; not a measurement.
{"formula": "Cs2Sr(SeO3)2", "space_group": "R-3m", "property": "elastic stiffness", "method": {"name": "r²SCAN, from the stresses under strains of about 1% with the atoms relaxed, at 0 K", "program": "dft", "known_error": "In our tests of r²SCAN on semiconductors and insulators without moments, the bulk modulus was typically 6% from the measured one (167 crystals), and the shear modulus 4%, mostly too high (57)."}, "notes": ["The constants are the independent ones, in Voigt's notation, with x along a and y in the plane of a and b.", "The first three moduli are a polycrystal's, as Hill's means of Reuss's and Voigt's bounds, and they give the sound speeds and the Debye temperature. The hydrostatic bulk modulus is a single crystal's, in the limit of zero pressure. The minimum conductivity is Cahill's estimate of what vibrations alone would carry in the same solid fully disordered, at high temperature, and isn't the crystal's.", "An elastically stable crystal can still have unstable vibrations.", "The remaining notes are on the crystal's structure and ground state.", "The gap in r²SCAN is typically 20 to 30% too narrow, by our tests."], "values": {"bulk_modulus_GPa": 35.0, "shear_modulus_GPa": 15.9, "young_modulus_GPa": 41.4, "poisson_ratio": 0.3, "elastically_stable": true, "elastic_constants_GPa": {"C11": 74.3, "C12": 32.6, "C13": 18.4, "C33": 43.7, "C44": 12.2, "C14": -5.0}, "density_g_per_cm3": 4.48, "hydrostatic_bulk_modulus_GPa": 33.1, "bulk_modulus_bounds_GPa": [33.1, 36.8], "shear_modulus_bounds_GPa": [14.6, 17.2], "universal_anisotropy_index": 1.0, "bulk_over_shear_modulus": 2.2, "young_moduli_along_x_y_z_GPa": [53.3, 53.3, 37.4], "linear_compressibilities_along_x_y_z_per_TPa": [6.33, 6.33, 17.5], "longitudinal_sound_speed_km_per_s": 3.54, "transverse_sound_speed_km_per_s": 1.88, "mean_sound_speed_km_per_s": 2.1, "debye_temperature_K": 229, "minimum_lattice_thermal_conductivity_W_per_m_K": 0.54}, "structure": {"cell": {"a": 6.07, "c": 21.164}, "sites": [["Cs", "6c", 0, 0, 0.1994], ["Sr", "3a", 0, 0, 0], ["Se", "6c", 0, 0, 0.3764], ["O", "18h", 0.1474, 0.8526, 0.5908]], "relaxed_in": "r²SCAN", "starting_structure": "a calculated one, made by putting other elements into a structure from the Materials Project or the Crystallography Open Database and relaxing it with the learned potential PET-OMat"}, "ground_state": {"method": "r²SCAN", "program": "dft", "energy_above_hull_meV_per_atom": 2, "magnetic_order": "none"}, "run_times": {"this_property": ["r²SCAN relaxation in a fixed cell for the elastic constants, 4 runs (11 atoms, 108 k-points, 5 steps): 13 to 19 s each on 16 vCPUs (Intel Xeon), summing to 64 s.", "r²SCAN relaxation in a fixed cell for the elastic constants (11 atoms, 108 k-points, 3 steps): 22 s on 4 vCPUs (Intel Xeon).", "Together these used 19 vCPU-minutes."]}}